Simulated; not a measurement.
{"formula": "La2CuPtO6", "space_group": "P2_1/m", "property": "electric field gradients and quadrupole couplings", "method": {"name": "r²SCAN+U (U = 3 eV on Cu)", "program": "dft", "known_error": "In our tests on 74 crystals, none a known magnet or with a U, 83 quadrupole couplings lay typically 10% from the measured ones, but small ones can be far off, and in four salts with nearly degenerate d orbitals Fe's Mössbauer splittings were mostly 1.6 to 3 times too large."}, "notes": ["The gradients are for atoms at rest. Vzz is the tensor's principal value of largest size. A coupling is the size of eQVzz/h, for the isotope's tabulated quadrupole moment Q (Stone, IAEA, INDC(NDS)-0833, 2021). A site's number counts its element's sites in the structure's order.", "Spin–orbit coupling is left out, which can move the gradients at and beside Pt. In our tests it moved some heavy elements' by next to nothing, and Bi's in Bi₂Se₃ by over half.", "The gradients are those of the magnetic state, whose order, uneven filling of the orbitals or slight distortion can give a site a gradient or an asymmetry that the structure's symmetry forbids. Where it makes a site's atoms differ, the largest is given. An NQR line leaves out the hyperfine field of that order, which would split it.", "The remaining notes are on the crystal's structure and ground state.", "In our tests on ten oxides and oxychlorides of divalent Cu, the gap in r²SCAN with a U missed measured ones by 0.4 eV on average, and was from 1.0 too narrow to 0.4 too wide.", "r²SCAN+U can choose the wrong magnetic order, or give one to a crystal that really has none.", "Where Cu is beyond divalent, the gap and the moments can be false: r²SCAN with a U gave both to LaCuO₃, whose films are paramagnetic metals (Wang et al., arXiv:2504.07369, 2025)."], "caution": "Some of these results are doubtful; see the notes after them.", "values": {"sites": {"La1": {"Vzz_1e21_V_per_m2": 10.0, "asymmetry": 0.39, "isotope": "139La", "quadrupole_coupling_size_MHz": 49.8, "highest_NQR_line_MHz": 10.5}, "La2": {"Vzz_1e21_V_per_m2": 6.48, "asymmetry": 0.46, "isotope": "139La", "quadrupole_coupling_size_MHz": 32.3, "highest_NQR_line_MHz": 6.76}, "La3": {"Vzz_1e21_V_per_m2": -15.2, "asymmetry": 0.74, "isotope": "139La", "quadrupole_coupling_size_MHz": 75.6, "highest_NQR_line_MHz": 15.3}, "La4": {"Vzz_1e21_V_per_m2": -18.2, "asymmetry": 0.96, "isotope": "139La", "quadrupole_coupling_size_MHz": 90.8, "highest_NQR_line_MHz": 17.5}, "Cu1": {"Vzz_1e21_V_per_m2": -12.3, "asymmetry": 0.07, "Vzz_axis": "at 89° to its shortest bond (to O)", "isotope": "63Cu", "quadrupole_coupling_size_MHz": 65.6, "highest_NQR_line_MHz": 32.8}, "Cu2": {"Vzz_1e21_V_per_m2": -12.4, "asymmetry": 0.07, "Vzz_axis": "at 89° to its shortest bond (to O)", "isotope": "63Cu", "quadrupole_coupling_size_MHz": 65.8, "highest_NQR_line_MHz": 32.9}, "Pt1": {"Vzz_1e21_V_per_m2": null}, "Pt2": {"Vzz_1e21_V_per_m2": null}, "O1": {"Vzz_1e21_V_per_m2": 14.2, "asymmetry": 0.62, "isotope": "17O", "quadrupole_coupling_size_MHz": 8.79, "highest_NQR_line_MHz": 2.48}, "O2": {"Vzz_1e21_V_per_m2": 13.8, "asymmetry": 0.73, "isotope": "17O", "quadrupole_coupling_size_MHz": 8.52, "highest_NQR_line_MHz": 2.36}, "O3": {"Vzz_1e21_V_per_m2": 8.11, "asymmetry": 0.24, "isotope": "17O", "quadrupole_coupling_size_MHz": 5.02, "highest_NQR_line_MHz": 1.49}, "O4": {"Vzz_1e21_V_per_m2": 7.72, "asymmetry": 0.27, "isotope": "17O", "quadrupole_coupling_size_MHz": 4.78, "highest_NQR_line_MHz": 1.41}, "O5": {"Vzz_1e21_V_per_m2": 11.5, "asymmetry": 0.15, "isotope": "17O", "quadrupole_coupling_size_MHz": 7.13, "highest_NQR_line_MHz": 2.13}, "O6": {"Vzz_1e21_V_per_m2": 14.2, "asymmetry": 0.68, "isotope": "17O", "quadrupole_coupling_size_MHz": 8.79, "highest_NQR_line_MHz": 2.45}, "O7": {"Vzz_1e21_V_per_m2": 7.81, "asymmetry": 0.3, "isotope": "17O", "quadrupole_coupling_size_MHz": 4.84, "highest_NQR_line_MHz": 1.43}, "O8": {"Vzz_1e21_V_per_m2": 12.1, "asymmetry": 0.17, "isotope": "17O", "quadrupole_coupling_size_MHz": 7.5, "highest_NQR_line_MHz": 2.24}}}, "structure": {"cell": {"a": 7.666, "b": 7.654, "c": 8.592, "beta": 90.86}, "sites": [["La", "2e", 0.215, 0.25, 0.2472], ["La", "2e", 0.2299, 0.25, 0.8007], ["La", "2e", 0.723, 0.25, 0.7862], ["La", "2e", 0.725, 0.25, 0.2319], ["Cu", "2a", 0, 0, 0], ["Cu", "2b", 0.5, 0, 0], ["Pt", "2c", 0, 0, 0.5], ["Pt", "2d", 0.5, 0, 0.5], ["O", "2e", 0.0788, 0.25, 0.54], ["O", "2e", 0.4796, 0.25, 0.4199], ["O", "2e", 0.5372, 0.25, 0.0115], ["O", "2e", 0.9609, 0.25, 0.9769], ["O", "4f", 0.044, 0.5416, 0.73], ["O", "4f", 0.2485, 0.5383, 0.4255], ["O", "4f", 0.2503, 0.0388, 0.0339], ["O", "4f", 0.4515, 0.0442, 0.7283]], "relaxed_in": "r²SCAN+U (U = 3 eV on Cu)", "starting_structure": "a guess, made by putting other elements into another crystal's structure, and relaxing or resizing it with learned potentials"}, "ground_state": {"method": "r²SCAN+U", "program": "dft", "energy_above_hull_meV_per_atom": 0, "magnetic_order": "antiferromagnetic"}, "notes_on_the_results": {"notes": ["In 10²¹ V/m², Vzz comes out as −14.3 (asymmetry 0.41) at Pt1 and −11.3 (asymmetry 0.28) at Pt2. That isn't given as a value, since it's what is left of large parts that cancel, on which our codes have disagreed.", "By Löwdin's projections, Cu1's d orbitals hold 9.31 electrons, and dxy + dx²−y² − (dxz + dyz)/2 − dz² is −0.57, with z along the axis of Vzz; Cu2's d orbitals hold 9.31 electrons, and dxy + dx²−y² − (dxz + dyz)/2 − dz² is −0.57, with z along the axis of Vzz. These counts move charge from anions to cations, so they compare only between sites with like neighbours, and to about 0.03 electron. A positive imbalance makes Vzz more positive, but uneven p orbitals, which aren't counted, often outweigh it.", "Where the asymmetry is near 1, Vzz's sign and axis say little.", "The remaining notes are on the crystal's structure and ground state.", "The electrons with a U may settle in several states, and this is the lowest that a search found in this cell."]}, "run_times": {"this_property": ["r²SCAN+U single point with electric field gradients (40 atoms, 90 k-points, spin-polarised): 2.6 min on 16 vCPUs (AMD EPYC).", "r²SCAN+U single point (40 atoms, 90 k-points, spin-polarised): 3.4 min on 16 vCPUs (AMD EPYC).", "Together these used 97 vCPU-minutes."]}}